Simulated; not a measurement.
{"formula": "Mg2CdZnS4", "space_group": "I-42m", "property": "point defect", "of": {"defect": "Al on Zn's site"}, "method": {"name": "r²SCAN supercell at one k-point, searched from several starting structures in PBEsol, corrected for its size, and set against HSE06's band edges", "program": "VASP 6.6.1, with our DFT code for the band edges and the permittivity, and pydefect 0.10.1 for the correction", "known_error": "Twenty donors' levels were 0.15 eV from measured ones on average, but the seven deeper than 0.1 eV were 0.4 off and the worst 1.4; formation energies were 0.5 eV off for Schottky and Frenkel pairs, nearly all in halides, and a like calculation of neutral oxygen vacancies was 0.8 eV off."}, "notes": ["Charges from +1 to −1 were calculated, in a supercell of 48 atoms whose images lie 10.6 Å apart. There, at one mean-value k-point, away from Γ, VASP relaxed eleven defect structures with PBEsol, and then, with r²SCAN, the best at each charge that the defect held. A relaxation stops, often at its first step in the second functional, once it is predicted to gain under 4 meV more in the first or 8 meV in the second, and that gain is counted. One that runs out of steps may have up to 50 meV left. The size correction (after Kumagai and Oba) uses a static permittivity of 7.4 to 7.5 by axis.", "The remaining notes are on the crystal's structure and ground state.", "The gap in r²SCAN is typically 20 to 30% too narrow, by our tests."], "caution": "Some of these results are doubtful; see the notes after them.", "structure": {"cell": {"a": 5.669, "c": 11.184}, "sites": [["Mg", "4d", 0, 0.5, 0.25], ["Cd", "2a", 0, 0, 0], ["Zn", "2b", 0, 0, 0.5], ["S", "8i", 0.2348, 0.2348, 0.3748]], "relaxed_in": "r²SCAN", "starting_structure": "a calculated one from the Alexandria database"}, "values": {"host_band_gap_eV": 3.46, "stable_charges": [1, 0], "transition_levels": [{"charges": "+1/0", "above_valence_band_eV": 3.4, "below_conduction_band_eV": 0.06, "kind": "shallow donor"}], "formation_energy_with_fermi_level_at_valence_band_top_eV": {"+1": -2.32, "0": 1.08, "-1": 5.19}, "formation_energy_with_fermi_level_in_mid_gap_eV": -0.59, "growth_for_these_energies": {"favours_the_defect": "most", "chemical_potentials_from_elements_at_0_K_eV": {"Al": -0.82, "Zn": -0.34}, "in_equilibrium_with": ["the phases into which the crystal would decompose, in its place", "elemental Cd", "solid CdS from the Materials Project", "solid ZnS from the Materials Project", "solid CdAl₂S₄ from the Materials Project"]}}, "ground_state": {"method": "r²SCAN", "program": "our DFT code", "energy_above_hull_meV_per_atom": 22, "magnetic_order": "none"}, "notes_on_the_results": {"notes": ["Aligned by the mean electrostatic potential, HSE06's valence-band top lies 0.44 eV below r²SCAN's, and its conduction-band bottom 0.12 eV above r²SCAN's, whose gap is 2.90 eV with the supercell's settings. Unless it is said below, a deep level stays put while those edges move, so its depth changes by that edge's shift.", "The level (+1/0) is shallow: no deeper state of its electron was found by a search that began in PBEsol, and a hydrogen-like model with a calculated band mass of 0.24 free-electron masses binds it by roughly 0.059 eV. No negative state was found to be stable in the gap (though the crossing (+1/−1) lies only 0.30 eV inside the conduction band).", "At a charge of +1, it has 4 S at 2.27 Å, where Zn had 4 S at 2.35 Å.", "At a charge of −1 it or the atoms near it can rearrange, but the best such structure that was found misses being stable by 0.65 eV where it comes nearest: it has 3 S at 2.29 to 2.32 Å and 1 Cd at 2.67 Å, where Zn had 4 S at 2.35 Å (of which 1 S is now 3.06 Å away), and lies 0.9 Å off the site.", "These energies put the crystal 22 meV per atom above its competing phases of other formulas, which is within the functional's error, so it is taken as level with them, which narrows the chemical potentials' range or fixes them.", "With the Fermi level less than 2.32 eV above the valence-band top its energy is below zero, so it would form until it had pushed the Fermi level back.", "Only the nearest neighbours are listed, so longer bonds may be left out. HSE06 often makes so wide a gap too narrow, by a few tenths of an eV or, in the widest, by over 2 eV, so levels may lie further from one edge or both than is given, and one just inside the true gap may be missed. The edges' error also passes into the formation energies of charged states, and of those with a shallow or localised carrier."]}, "run_times": {"this_property": ["Our DFT code, r²SCAN single point (8 atoms, 75 k-points): 8 s on 4 vCPUs (AMD EPYC).", "Our DFT code, HSE06 single point (8 atoms, 75 k-points): 28 s on 16 vCPUs (AMD EPYC).", "Our DFT code, r²SCAN single point with band energies (8 atoms, 5×5×5 k-mesh, bands at 4 k-points): 10 s on 4 vCPUs (AMD EPYC).", "Our DFT code, r²SCAN DFPT Γ-point phonons, permittivity and Born charges with their ground state (8 atoms, 75 k-points, further k-points of its own for the field's response): 15 s on 16 vCPUs (AMD EPYC).", "pydefect, finite-size charge corrections, 10 runs: 2 to 3 s each on 4 vCPUs (Intel Xeon), summing to 22 s.", "Its runs, timed or not, include those on the perfect crystal, and any on an element, but not those behind its hull of competing phases."]}}